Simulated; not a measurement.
{"formula": "Ba2NpI8", "space_group": "C2/m", "property": "magnetic ground state among collinear orders", "method": {"name": "r²SCAN+U (U = 1 eV on Np)", "program": "dft", "known_error": "Our tests don't give its error for the magnetic order of a compound of Np or Pu, and it can choose the wrong order, or give one to a crystal that really has none."}, "notes": ["The moments are spins alone, and a site's is that within a sphere whose radius is about 0.4 of its atom's shortest bond.", "A label such as I1 counts that element's sites, in the structure's order.", "The values with spin–orbit coupling rest on a further run, with no atom moved and the spins started along c. All the others leave it out. A small change in an actinide's spin doesn't show that the coupling matters little.", "The moments on neptunium are the spins alone, without the orbital moment, which opposes the spin and is usually as large or larger. The real moments on neptunium, and their order, may be quite different, or they may vanish."], "caution": "Some of these results are doubtful; see the notes after them.", "structure": {"cell": {"a": 17.373, "b": 7.666, "c": 8.53, "beta": 91.92}, "sites": [["Ba", "4i", 0.1364, 0, 0.5453], ["Np", "2a", 0, 0, 0], ["I", "4i", 0.1706, 0, 0.9512], ["I", "4i", 0.3158, 0, 0.4214], ["I", "8j", 0.021, 0.2548, 0.2653]], "relaxed_in": "r²SCAN+U (U = 1 eV on Np)", "starting_structure": "a calculated one from the Alexandria database"}, "values": {"magnetic_order": "antiferromagnetic", "kind_of_order_is_decided_in_this_method": true, "net_moment_μB_per_formula_unit": 0.0, "site_moments_μB": {"Np": [3.2, -3.2], "I1": [0.05, -0.05], "I3": [0.04, -0.04]}, "with_spin_orbit": {"sizes_of_spin_moments_μB": {"Np": 3.05}}, "without_it_on_the_same_k_points": {"sizes_of_spin_moments_μB": {"Np": 3.2}}, "list_of_orders": [{"order": "the ground state's order (spins opposed in all of the Np–Np pairs at 7.67 Å, all at 8.53 Å and half at 9.49 Å)", "energy_meV_per_magnetic_atom": -2.8}, {"order": "spins opposed in all of the Np–Np pairs at 7.67 Å, none at 8.53 Å and half at 9.49 Å", "energy_meV_per_magnetic_atom": -2.1}, {"order": "spins opposed in none of the Np–Np pairs at 7.67 Å, all at 8.53 Å and none at 9.49 Å", "energy_meV_per_magnetic_atom": -0.6}, {"order": "spins opposed in none of the Np–Np pairs at 7.67 Å, all at 8.53 Å and all at 9.49 Å", "energy_meV_per_magnetic_atom": -0.6}, {"order": "parallel spins", "energy_meV_per_magnetic_atom": 0}]}, "ground_state": {"method": "r²SCAN+U", "program": "dft", "energy_above_hull_meV_per_atom": 89}, "notes_on_the_results": {"notes": ["By their coarse meshes of k-points, the list's energies can be several meV off.", "Spins are opposed in all of the Np–Np pairs at 7.67 Å and in all at 8.53 Å. The spins form alternating (1 1 −1) layers, 5.5 Å apart. With its spins parallel, the net moment is 3.00 μB per formula unit, which counts the spin outside the spheres too.", "This is the lowest state found from six collinear starts. The list's distances and energies, per Np, are from rougher runs with fewer k-points, on the structure relaxed from parallel spins. With the full k-points, and relaxed only where that promised a gain, this state lies 2.7 meV per Np below parallel spins. Relaxing this order promised next to no gain, so its structure is the one to which the parallel start relaxed. The list leaves out further states, from 0.0 up.", "The electrons with a U may settle in several states, and this is the lowest that a search found in this cell. A run that starts from free atoms' orbitals, with high parallel spins, ends instead in another insulating state. That lies 19 meV per atom above the lowest state that a search of the orbitals finds, with both on a starting guess that a learned potential had relaxed and DFT hadn't."]}}